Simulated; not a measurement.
{"formula": "Sr2Ti2O5", "space_group": "C2/m", "property": "relaxed structure and formation energy", "method": {"name": "r²SCAN+U (U = 1.4 eV on Ti)", "program": "dft", "known_error": "On oxides and halides with a U in our tests, it missed measured formation enthalpies by 0.03 eV per atom and volumes by 1% on average. Its competing phases and elements may have used any of our builds. Put on one zero, their energies agreed within 0.13 meV per atom in nine of ten, but about one magnetic run in fifty ended in another state."}, "notes": ["A learned potential took the relaxation's first steps, and DFT finished it. No distortion of lower symmetry was looked for, except any that an order of spins or orbitals brings, so the crystal may be unstable against one.", "The hull is built from a list of measured and predicted phases of these elements, in the same method. Most of those were relaxed by a learned potential and then loosely by DFT, which in a few left the potential's cell as it was.", "The energies of the metals with a U, and of O₂, F₂ and Cl₂, each have a shift that is fitted to measured formation enthalpies.", "A label such as Ti1 counts that element's sites, in the structure's order.", "The formation energy is relative to fcc Sr (ferromagnetic in r²SCAN, unlike the real metal; the moments lower that metal by about 8 meV per Sr atom), Ti's fitted energy and O₂'s fitted energy.", "The relaxed crystal is itself among the listed phases, one from the Materials Project.", "r²SCAN+U can choose the wrong magnetic order, or give one to a crystal that really has none.", "A U can give moments to a compound with one d electron that really has none, as it does the metal SrVO₃, and VO₂, whose ions really pair.", "With a U, an order of the d orbitals can distort a crystal far more than it really does."], "caution": "Some of these results are doubtful; see the notes after them.", "values": {"formation_energy_eV_per_atom": -3.163, "energy_above_hull_meV_per_atom": 72, "band_gap_eV": 0.0, "states_at_fermi_level_per_eV_per_atom": 0.11, "unenhanced_sommerfeld_coefficient_mJ_per_K2_per_mol_of_atoms": 0.25, "density_g_per_cm3": 4.76, "volume_Å3_per_atom": 13.61, "magnetic_order": "antiferromagnetic", "kind_of_order_is_decided_in_this_method": true, "net_moment_μB_per_formula_unit": 0.0, "dimensions_of_bonding": 3, "is_polar": false, "nearest_neighbours_Å": {"Ti–O": 1.91, "Sr–O": 2.56}, "neighbours": {"Sr": "10 O at 2.56 to 3.04 Å", "Ti1": "6 O (2 at 1.98, 2 at 1.99 and 2 at 2.05 Å) [TiO₆ octahedron]", "Ti2": "4 O (1 at 1.91, 2 at 1.92 and 1 at 1.93 Å) [TiO₄, with angles of 94, 96, 98 and 159°]", "O1, O2, O3, O4 and O5": "2 Ti at 1.91 to 2.05 Å (162 to 180° apart) and 4 Sr at 2.56 to 3.04 Å"}, "shortest_distances_of_other_pairs_Å": {"Sr–Ti": 3.34, "Sr–Sr": 3.7, "Ti–Ti": 3.81}, "lowest_mixture_of_other_formulas": [{"formula": "Sr4Ti3O10", "space_group": "I4/mmm", "share_of_atoms": 0.944, "formation_energy_eV_per_atom": -3.425, "structure_is_from": "the Materials Project"}, {"formula": "Ti", "share_of_atoms": 0.056}], "energy_above_that_mixture_meV_per_atom": 72}, "structure": {"cell": {"a": 7.885, "b": 15.683, "c": 5.588, "beta": 134.86}, "sites": [["Sr", "8j", 0.2493, 0.1322, 0.4963], ["Ti", "4e", 0.25, 0.25, 0], ["Ti", "4i", 0.2539, 0, 0.0188], ["O", "2a", 0, 0, 0], ["O", "2d", 0, 0.5, 0.5], ["O", "4g", 0, 0.2407, 0], ["O", "4h", 0, 0.2598, 0.5], ["O", "8j", 0.2481, 0.1204, 0.9518]], "relaxed_in": "r²SCAN+U (U = 1.4 eV on Ti)", "before_relaxation": {"source": "a calculated one from the Open Quantum Materials Database", "space_group": "Imma", "cell": {"a": 5.559, "b": 15.622, "c": 5.578}, "sites": [["Sr", "8h", 0, 0.1184, 0.4979], ["Ti", "4a", 0, 0, 0], ["Ti", "4e", 0, 0.25, 0.0115], ["O", "4c", 0.25, 0.25, 0.25], ["O", "8g", 0.25, 0.0095, 0.25], ["O", "8h", 0, 0.1287, 0.9552]]}}, "notes_on_the_results": {"notes": ["The states at the Fermi level are averaged over about 0.1 eV. Its bands overlap so little that this average may be what gives it most of them, so they and the Sommerfeld coefficient are only rough.", "The crystal's structure is within 0.1 Å of space group Imma.", "The crystal's relaxation began in space group Imma with 18 atoms in the primitive cell, and didn't keep that symmetry.", "Through its 10 O, Sr shares faces with 5 Sr and 5 Ti, edges with 1 Sr and 2 Ti, and corners with 10 Sr and 1 Ti. Through its 6 O, Ti1 shares faces with 8 Sr, and corners with 6 Ti (Ti–O–Ti 162 to 172°). Through its 4 O, Ti2 shares faces with 2 Sr, edges with 4 Sr, and corners with 2 Sr and 4 Ti (Ti–O–Ti 162 to 180°).", "Another structure of this formula, one from OQMD in space group P4/mmm, lies 6 meV per atom above the crystal.", "The lowest calculated mixture of competing phases rests on the fitted energy of Ti, with which that metal's compounds are usually off by 0.1 eV for each of its atoms, and seldom by over 0.3. Alloys and other metal-rich compounds of Ti are left out in r²SCAN+U, and one of them might lower the mixture.", "Occupations of the d shells' natural orbitals, out of 1 for each spin, with U = 1.4 eV on Ti: Ti1, majority 0.59, 0.27, 0.24, 0.16 × 2 and minority 0.26, 0.24, 0.15, 0.14, 0.12; Ti2, majority 0.74, 0.34, 0.22, 0.20, 0.16 and minority 0.26, 0.19, 0.15, 0.14, 0.11.", "The electrons with a U may settle in several states, and this is the lowest that a search found in this cell. The orbitals with a U have less symmetry than the starting structure, and the atoms were free to follow.", "It has no gap, as the valence and conduction bands overlap, by at least 0.06 eV.", "The crystal comes out as a metal with its U, which suits insulators: a U favours moments, and an order of charges or orbitals that would open a gap can be missed."]}, "run_times": {"relaxation_and_ground_state": ["The learned potential PET-MAD, first guess at the structure, which DFT may not use (18 atoms): 11 s on 4 vCPUs (Intel Xeon).", "r²SCAN+U single point, 2 runs (18 atoms): 11 s (120 k-points, light settings) and 49 s (32 k-points, spin-polarised) on 4 vCPUs (AMD EPYC).", "r²SCAN+U single point, 12 runs (spin-polarised): from 9 s (36 atoms, 16 k-points, light settings) to 2.1 min (36 atoms, 200 k-points) on 16 vCPUs (AMD EPYC), summing to 7.7 min.", "r²SCAN+U search for the lowest filling of the orbitals, 2 runs (spin-polarised, light settings): 51 s (18 atoms, 9 k-points) and 2.8 min (36 atoms, 6 k-points) on 4 vCPUs (AMD EPYC).", "r²SCAN+U single point (18 atoms, 32 k-points, spin-polarised): 34 s on 4 vCPUs (AMD EPYC).", "r²SCAN+U single point, 5 runs (spin-polarised, light settings): from 14 s (18 atoms, 120 k-points) to 3.5 min (36 atoms, 60 k-points) on 16 vCPUs (AMD EPYC), summing to 7.0 min.", "r²SCAN+U relaxation (18 atoms, 147 k-points, spin-polarised, 8 steps): 2.4 min on 16 vCPUs (AMD EPYC).", "r²SCAN+U relaxation (36 atoms, 90 k-points, spin-polarised, 6 steps): 1.8 min on 16 vCPUs (AMD EPYC).", "r²SCAN+U single point with band energies, 3 runs (36 atoms, 200 k-points, spin-polarised): from 59 s (bands at 32 k-points) to 2.0 min (bands at 146 k-points) on 16 vCPUs (AMD EPYC), summing to 4.2 min.", "Together these used 6.5 vCPU-hours."]}}